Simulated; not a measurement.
{"formula": "Tl2Ag2HfSe4", "space_group": "C2/m", "property": "effective masses", "method": {"name": "r²SCAN+rVV10 without spin–orbit coupling or phonons, as the bare bands' conductivity masses, averaged over each edge's carriers at 300 K", "program": "The DFT code and BoltzTraP2 26.3.1", "known_error": "In our tests against HSE06 with spin–orbit coupling, r²SCAN's mean masses were 8% off for the electrons of 12 semiconductors and 13% off for the holes of nine, which were mostly too light."}, "notes": ["A carrier's mass is the harmonic mean over directions.", "The distance to the next band is the least at one k-point, among the states within 0.1 eV of the edge.", "Spin–orbit coupling on its heavy atoms can change the masses markedly.", "Coordinates of k are in the reciprocal axes of the conventional cell.", "The remaining notes are on the crystal's structure and ground state.", "r²SCAN+rVV10 puts Cu's and Ag's filled d levels too high, so such a compound's gap is typically 0.6 to 1.1 eV too narrow, and can close."], "structure": {"cell": {"a": 15.332, "b": 3.984, "c": 7.837, "beta": 111.56}, "sites": [["Tl", "4i", 0.1404, 0, 0.5806], ["Ag", "4i", 0.319, 0, 0.0352], ["Hf", "2a", 0, 0, 0], ["Se", "4i", 0.1876, 0, 0.2025], ["Se", "4i", 0.4963, 0, 0.2341]], "relaxed_in": "r²SCAN+rVV10", "starting_structure": "a calculated one from the Alexandria database"}, "values": {"electron_mass_mₑ": 0.35, "electron_masses_by_direction_mₑ": {"along b": 0.18, "at 4° from [10−1]": 0.46, "at 25° from the normal to the ab plane": 1.4}, "electron_density_of_states_mass_mₑ": 0.51, "effective_density_of_conduction_states_at_300_K_per_cm3": 9.1e+18, "conduction_bottom_at": "zone-boundary point k = (0, 0, 0.5)", "distance_to_the_next_conduction_band_eV": 0.51, "hole_mass_mₑ": 0.7, "hole_masses_by_direction_mₑ": {"along b": 0.43, "at 3° from the normal to the bc plane": 0.71, "at 3° from c": 1.7}, "hole_density_of_states_mass_mₑ": 1.3, "effective_density_of_valence_states_at_300_K_per_cm3": 3.8e+19, "valence_top_at": "zone-boundary point k = (1, 0, 0)", "distance_to_the_next_valence_band_eV": 0.15}, "ground_state": {"method": "r²SCAN+rVV10", "program": "dft", "energy_above_hull_meV_per_atom": 22, "magnetic_order": "none"}, "run_times": {"this_property": ["r²SCAN+rVV10 single point with band energies, 5 runs (9 atoms, 108 k-points): from 13 s (bands at 86 k-points) to 23 s (bands at 320 k-points) on 16 vCPUs (Intel Xeon), summing to 89 s.", "BoltzTraP2, band interpolation and Boltzmann transport (9 atoms, 4 bands, 603 irreducible k-points): 5 s on 4 vCPUs (AMD EPYC).", "Together these used 24 vCPU-minutes."]}}